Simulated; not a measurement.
{"material": "amorphous Hf₆₄Zr₃₆ oxide", "family": "amorphous high-κ oxides", "design": {"base": "Hf", "second": "Zr", "second_percent": 36, "third": null, "third_percent": 0, "fourth": null, "fourth_percent": 0, "nitrogen": 0}, "nominal_atomic_percent": {"Hf": 21.33, "O": 66.67, "Zr": 12.0}, "method": "One cell of this glass, which learned potentials quenched from the melt and DFT then relaxed. One cell's values scatter about the glass's. Springs kept the hot anions from pairing. So fast a quench leaves more disorder than a real glass has, and the composition may really crystallise or unmix. VASP then calculated the cells in r²SCAN+rVV10 at one k-point, without spin. A cell counts as relaxed if no force is over 0.15 eV/Å. A learned potential proposes how the ions follow a strain or a field, and directions in which it slides are pinned. That can leave one cell's modulus a fifth too high. The moduli are Voigt's averages, an upper bound. Neighbours are counted within 1.32 times the cation's usual distance to its three nearest anions, and their means are over the cations. The mean bond length averages each kind of bond's median. The formation energy is from the elements' crystals and molecules, whose runs had their own cutoff and k-meshes, with no correction. The electrons' responses are plain r²SCAN's. The spectrum is of independent electrons on a finer mesh, with the empty bands raised by HSE06's shift. Tauc's line is fitted where α is 30,000 to 200,000 per cm, and no gap is given where it ends well below the cells' lowest transitions. The index is at 633 nm, from ε∞ in a finite field, with that spectrum's dispersion.", "check_against_measurements": {"summary": "Against measurements on dense films and bulk glasses of oxides and oxynitrides, this method's mean error, and its root-mean-square error in a change, were: density 1% low and 5% (45 cases); Young's modulus 18% low and 21% (29 cases); index 1% high and 3% (34 cases); dielectric constant κ 3% low and 37% (76 cases); Tauc gap 13% low and 23% (31 cases, and 1 with no value). Over amorphous materials of all sorts, they were 1% high and 2% for 50 bond lengths, and 1% high and 13% for 53 coordination numbers. No formation energy or thermal conductivity was compared.", "properties": {"density": {"bar": "met", "least_change_taken_as_resolved": "12%"}, "Young's modulus": {"bar": "missed, with an error in a change of 21% (23% among films), against a bar of 11% and 64% for predicting no change", "least_change_taken_as_resolved": "26%"}, "refractive index": {"bar": "missed, with an error in a change of 4.1% among films, against a bar of 3.5% and 19% for predicting no change", "least_change_taken_as_resolved": "7%"}, "dielectric constant κ": {"bar": "missed, with an error in a change of 37% (45% among films), against a bar of 15% and 90% for predicting no change", "least_change_taken_as_resolved": "57%"}, "Tauc gap": {"bar": "missed, with an error in a change of 23%, against a bar of 9% and 39% for predicting no change", "least_change_taken_as_resolved": "26%"}, "mean bond length": {"bar": "missed, with an error in a change of 2.7% among films, against a bar of 2% and 22% for predicting no change", "least_change_taken_as_resolved": "4%"}, "mean coordination number": {"bar": "missed, with an error in a change of 13% (15% among films), against a bar of 10% and 69% for predicting no change", "least_change_taken_as_resolved": "17%"}}}, "known_limit": "In the comparison with measurements, five of nine films with much La or Zr had a calculated κ of 1.6 to 1.8 times the measured one, though two of LaLuO₃ had a third too little. So a rise in κ that comes from adding either may not be real.", "atoms_in_the_cell": {"Hf": 21, "O": 66, "Zr": 12}, "density_g_per_cm3": 7.753, "youngs_modulus_gpa": 116.251, "mean_coordination": 6.333, "mean_bond_length_angstrom": 2.112, "formation_energy_ev_per_atom": -3.656, "static_dielectric_constant": 22.071, "refractive_index": 2.1, "tauc_gap_ev": 5.163, "bulk_modulus_gpa": 116.242, "shear_modulus_gpa": 43.595, "electronic_dielectric_constant": 4.273, "hse06_gap_between_levels_at_gamma_ev": 4.892, "failures": [], "structure_from_the_learned_potential": {"cubic_cell_side_angstrom": 10.773, "positions_angstrom": {"Hf": [[1.404, 9.831, 2.294], [0.217, 5.963, 2.324], [9.653, 0.64, 7.653], [0.601, 0.181, 10.196], [7.209, 8.997, 6.733], [6.824, 0.401, 4.443], [2.925, 4.961, 0.538], [10.539, 8.332, 7.724], [6.296, 4.736, 9.284], [4.45, 2.346, 10.238], [3.246, 7.474, 3.156], [7.805, 8.121, 2.963], [3.101, 0.266, 8.205], [0.123, 5.86, 9.823], [5.022, 10.126, 2.126], [6.363, 2.181, 7.198], [2.473, 8.317, 10.209], [3.659, 0.862, 4.64], [1.883, 2.475, 2.517], [0.276, 8.085, 4.579], [3.184, 8.547, 6.224]], "O": [[9.723, 5.947, 0.73], [4.115, 7.193, 4.86], [9.273, 9.683, 6.719], [6.883, 6.598, 10.255], [9.302, 7.037, 8.904], [3.276, 2.96, 3.919], [4.783, 1.949, 5.882], [1.772, 3.68, 6.552], [7.406, 4.101, 7.649], [2.992, 6.486, 6.865], [3.054, 10.655, 6.254], [4.896, 4.393, 10.754], [10.096, 7.043, 6.238], [3.951, 5.895, 2.117], [10.483, 9.798, 3.417], [6.802, 0.197, 6.447], [6.58, 3.998, 2.737], [7.368, 6.888, 6.594], [7.114, 2.533, 5.204], [5.087, 0.668, 8.574], [8.825, 8.781, 1.354], [1.139, 8.747, 6.377], [0.507, 2.287, 3.891], [10.311, 4.597, 8.289], [6.108, 8.976, 0.355], [0.42, 0.795, 1.409], [2.525, 10.507, 10.118], [9.525, 7.163, 3.53], [8.011, 4.237, 10.486], [4.884, 10.108, 4.258], [10.093, 9.816, 9.148], [7.497, 9.096, 4.726], [2.307, 9.052, 4.239], [9.104, 4.574, 5.383], [1.618, 4.43, 9.72], [1.001, 0.697, 8.022], [9.726, 4.424, 2.959], [6.481, 2.075, 10.419], [8.807, 2.336, 1.551], [1.472, 6.465, 0.548], [2.807, 2.174, 8.971], [7.354, 9.223, 8.812], [7.103, 10.268, 2.523], [4.828, 0.498, 0.488], [3.119, 8.972, 8.314], [5.434, 8.111, 2.669], [7.235, 6.43, 2.035], [5.248, 8.504, 6.729], [5.224, 6.002, 8.3], [3.843, 6.875, 10.463], [3.302, 8.913, 1.57], [4.779, 4.744, 5.439], [1.141, 7.77, 2.629], [2.786, 0.558, 2.754], [8.682, 1.02, 3.893], [1.091, 7.425, 8.984], [10.002, 2.151, 6.478], [3.044, 2.855, 0.83], [5.176, 3.227, 8.458], [1.523, 4.431, 2.052], [8.342, 0.215, 0.106], [5.4, 1.425, 3.261], [7.904, 1.324, 8.437], [1.521, 6.193, 4.324], [0.807, 9.176, 0.455], [10.341, 1.946, 9.517]], "Zr": [[1.049, 3.04, 8.243], [9.108, 0.249, 2.067], [5.459, 3.299, 4.134], [6.428, 10.746, 9.991], [9.523, 2.813, 4.584], [8.179, 4.577, 1.751], [8.48, 2.288, 10.347], [5.385, 6.438, 6.482], [8.909, 5.467, 6.999], [8.174, 8.114, 10.303], [5.454, 6.988, 0.932], [2.7, 5.074, 5.563]]}}, "structure_relaxed_by_dft": {"cubic_cell_side_angstrom": 10.811, "positions_angstrom": {"Hf": [[1.413, 9.855, 2.301], [0.242, 5.992, 2.333], [9.689, 0.639, 7.688], [0.609, 0.181, 10.232], [7.219, 9.023, 6.751], [6.857, 0.395, 4.459], [2.93, 4.983, 0.557], [10.569, 8.355, 7.752], [6.305, 4.742, 9.309], [4.457, 2.352, 10.28], [3.324, 7.546, 3.165], [7.86, 8.15, 2.975], [3.099, 0.263, 8.234], [0.119, 5.888, 9.866], [5.062, 10.183, 2.121], [6.388, 2.176, 7.216], [2.47, 8.344, 10.238], [3.675, 0.853, 4.654], [1.899, 2.488, 2.528], [0.295, 8.093, 4.602], [3.201, 8.571, 6.252]], "O": [[9.767, 5.942, 0.741], [4.156, 7.23, 4.884], [9.292, 9.707, 6.767], [6.898, 6.623, 10.28], [9.341, 7.067, 8.946], [3.289, 2.952, 3.938], [4.813, 1.947, 5.889], [1.778, 3.708, 6.606], [7.419, 4.123, 7.67], [3.02, 6.502, 6.868], [3.086, 10.68, 6.276], [4.885, 4.403, 10.775], [10.11, 7.074, 6.26], [3.954, 5.947, 2.115], [10.519, 9.822, 3.408], [6.818, 0.191, 6.467], [6.643, 4.014, 2.786], [7.387, 6.919, 6.622], [7.137, 2.537, 5.229], [5.089, 0.672, 8.611], [8.842, 8.81, 1.341], [1.148, 8.75, 6.407], [0.495, 2.32, 3.885], [10.346, 4.621, 8.332], [6.136, 9.02, 0.351], [0.431, 0.787, 1.407], [2.534, 10.537, 10.146], [9.578, 7.204, 3.526], [8.011, 4.248, 10.526], [4.905, 10.143, 4.253], [10.155, 9.853, 9.168], [7.518, 9.126, 4.742], [2.32, 9.067, 4.268], [9.163, 4.573, 5.436], [1.607, 4.438, 9.788], [1.013, 0.707, 8.058], [9.756, 4.464, 2.97], [6.5, 2.081, 10.461], [8.867, 2.343, 1.541], [1.471, 6.487, 0.545], [2.814, 2.177, 9.023], [7.38, 9.267, 8.834], [7.139, 10.294, 2.541], [4.852, 0.51, 0.487], [3.119, 9.007, 8.34], [5.439, 8.152, 2.658], [7.262, 6.476, 2.035], [5.26, 8.521, 6.765], [5.234, 6.007, 8.327], [3.847, 6.911, 10.506], [3.319, 8.984, 1.576], [4.78, 4.761, 5.442], [1.183, 7.794, 2.636], [2.771, 0.564, 2.791], [8.707, 1.023, 3.889], [1.094, 7.45, 9.016], [10.017, 2.113, 6.468], [3.049, 2.868, 0.846], [5.21, 3.208, 8.496], [1.555, 4.459, 2.088], [8.364, 0.221, 0.103], [5.425, 1.421, 3.273], [7.925, 1.328, 8.472], [1.476, 6.224, 4.373], [0.822, 9.21, 0.452], [10.361, 1.936, 9.534]], "Zr": [[1.057, 3.062, 8.305], [9.144, 0.258, 2.069], [5.481, 3.302, 4.156], [6.455, 10.801, 10.007], [9.545, 2.825, 4.594], [8.215, 4.616, 1.752], [8.5, 2.301, 10.382], [5.397, 6.446, 6.504], [8.938, 5.495, 7.035], [8.19, 8.153, 10.329], [5.472, 7.035, 0.907], [2.689, 5.086, 5.573]]}}, "run_times": ["melt and quench on the learned potential PET-MAD-S 1.6, 6 runs (99 to 102 atoms): 6,183 to 7,429 s each on 4 vCPUs (AMD EPYC).", "r²SCAN+rVV10 relaxation in VASP, 6 runs (99 to 102 atoms): 287 to 1,202 s each on 16 vCPUs (AMD EPYC, Intel Xeon).", "r²SCAN response to a field in VASP, 4 runs (99 to 102 atoms): 1,475 to 4,545 s each on 16 vCPUs (AMD EPYC).", "r²SCAN+rVV10 force constants in VASP, 4 runs (99 to 102 atoms): 515 to 821 s each on 16 vCPUs (AMD EPYC, Intel Xeon).", "r²SCAN+rVV10 elastic constants in VASP, 6 runs (99 to 102 atoms): 889 to 1,185 s each on 16 vCPUs (AMD EPYC, Intel Xeon).", "HSE06 levels in VASP, 4 runs (99 to 102 atoms): 216 to 321 s each on 16 vCPUs (AMD EPYC).", "r²SCAN optical spectrum in VASP, 4 runs (99 to 102 atoms): 567 to 594 s each on 16 vCPUs (AMD EPYC, Intel Xeon)."]}